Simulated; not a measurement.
{"series": "Loss of an alkene from NiPr2 in Zn(NiPr2)Z, in the gas", "what_changes": "the ligand Z, which stays", "about": "These values are gathered from the members' own records, and the series may have further members that aren't given here. A pair of members is compared in the methods that have both. The methods disagree on it if two put it in opposite orders, each by more than any stated margin, and it's otherwise too close to tell if one is within that margin. Signs are counted likewise. A percentage is null where the mean size is within the margin. Agreement between methods doesn't show that they're right.", "quantities": [{"quantity": "the reaction's enthalpy at 298 K, in kJ/mol", "methods_and_checks": ["Single points, in Gaussian bases, on PBE0-D3(BJ) structures, with shared vibrational and spin–orbit terms. CCSD(T) is in a triple-zeta basis, with MP2's correction to quadruple zeta. A member may never have been made. The check that follows covers only the members that are marked as within it. On 16 measured enthalpies of reductive elimination (of H2, CH4, SiH4 or a halogen, mostly from groups 13 and 14), ωB97M-V is off by a mean of 11 kJ/mol (3.7%), and passes the marks that were set beforehand."], "members": [{"member": "ZnH(NiPr2) (Z = H)", "ωB97M-V": 73.1, "PBE0-D3(BJ)": 83.1, "r²SCAN-D4": 77.2, "ωB97M(2)": 78.6, "CCSD(T)": 79.3}, {"member": "ZnMe(NiPr2) (Z = Me)", "ωB97M-V": 73.6, "PBE0-D3(BJ)": 83.3, "r²SCAN-D4": 77.3, "ωB97M(2)": 78.7, "CCSD(T)": 78.0}, {"member": "ZnCl(NiPr2) (Z = Cl)", "ωB97M-V": 75.8, "PBE0-D3(BJ)": 85.3, "r²SCAN-D4": 79.2, "ωB97M(2)": 81.2, "CCSD(T)": 81.9}, {"member": "Zn(NiPr2)2 (Z = NiPr2, diisopropylamido)", "ωB97M-V": 77.0, "PBE0-D3(BJ)": 85.5, "r²SCAN-D4": 78.8, "ωB97M(2)": 80.6, "CCSD(T)": 79.2}], "agreement": {"margin": 4.0, "all methods": {"on_each_member's_sign": {"agree": 4, "disagree": 0}, "on_each_pair's_order": {"agree": 0, "disagree": 0, "too_close_to_tell": 6}}, "PBE0-D3(BJ) against ωB97M-V": {"on_each_member's_sign": {"agree": 4, "disagree": 0}, "on_each_pair's_order": {"agree": 0, "disagree": 0, "too_close_to_tell": 6}, "mean_difference": 9.43, "mean_absolute_difference_as_percent_of_the_mean_size": 12.6, "mean_absolute_difference_in_changes_between_members_as_percent_of_their_mean_size": null}, "r²SCAN-D4 against ωB97M-V": {"on_each_member's_sign": {"agree": 4, "disagree": 0}, "on_each_pair's_order": {"agree": 0, "disagree": 0, "too_close_to_tell": 6}, "mean_difference": 3.25, "mean_absolute_difference_as_percent_of_the_mean_size": 4.3, "mean_absolute_difference_in_changes_between_members_as_percent_of_their_mean_size": null}, "ωB97M(2) against ωB97M-V": {"on_each_member's_sign": {"agree": 4, "disagree": 0}, "on_each_pair's_order": {"agree": 0, "disagree": 0, "too_close_to_tell": 6}, "mean_difference": 4.9, "mean_absolute_difference_as_percent_of_the_mean_size": 6.5, "mean_absolute_difference_in_changes_between_members_as_percent_of_their_mean_size": null}, "CCSD(T) against ωB97M-V": {"on_each_member's_sign": {"agree": 4, "disagree": 0}, "on_each_pair's_order": {"agree": 0, "disagree": 0, "too_close_to_tell": 6}, "mean_difference": 4.73, "mean_absolute_difference_as_percent_of_the_mean_size": 6.3, "mean_absolute_difference_in_changes_between_members_as_percent_of_their_mean_size": null}}}, {"quantity": "the saddle point's enthalpy over the separate reactants at 298 K, in kJ/mol", "methods_and_checks": ["Single points, in Gaussian bases, on PBE0-D3(BJ) structures, with shared vibrational and spin–orbit terms. CCSD(T) is in a triple-zeta basis, with MP2's correction to quadruple zeta. A member may never have been made. The check that follows covers only the members that are marked as within it. A check on 9 measured activation energies (of β-hydride elimination from alkyls of B, Al and Ga, and of the decay of SiH4, Si2H6 and GeH4) missed its marks, as only 5 gave a saddle in PBE0. With ωB97M-V added for such saddles, 9 of the same cases give one, and ωB97M-V is off by a mean of 10 kJ/mol (6.3%), and most on Si2H6, whose saddle lies under its products. Its changes between like molecules are 83% off, and too few are clear for a verdict."], "members": [{"member": "ZnH(NiPr2) (Z = H)", "ωB97M-V": 262.5, "PBE0-D3(BJ)": 254.8, "r²SCAN-D4": 252.2, "ωB97M(2)": 265.6, "CCSD(T)": 261.0}, {"member": "ZnMe(NiPr2) (Z = Me)", "ωB97M-V": 258.2, "PBE0-D3(BJ)": 250.5, "r²SCAN-D4": 247.5, "ωB97M(2)": 260.8, "CCSD(T)": 256.5}, {"member": "ZnCl(NiPr2) (Z = Cl)", "ωB97M-V": 268.0, "PBE0-D3(BJ)": 257.2, "r²SCAN-D4": 250.8, "ωB97M(2)": 269.5, "CCSD(T)": 265.2}, {"member": "Zn(NiPr2)2 (Z = NiPr2, diisopropylamido)", "ωB97M-V": 257.6, "PBE0-D3(BJ)": 249.9, "r²SCAN-D4": 246.4, "ωB97M(2)": 259.7, "CCSD(T)": 255.3}], "agreement": {"margin": 4.0, "all methods": {"on_each_member's_sign": {"agree": 4, "disagree": 0}, "on_each_pair's_order": {"agree": 3, "disagree": 0, "too_close_to_tell": 3}}, "PBE0-D3(BJ) against ωB97M-V": {"on_each_member's_sign": {"agree": 4, "disagree": 0}, "on_each_pair's_order": {"agree": 4, "disagree": 0, "too_close_to_tell": 2}, "mean_difference": -8.48, "mean_absolute_difference_as_percent_of_the_mean_size": 3.2, "mean_absolute_difference_in_changes_between_members_as_percent_of_their_mean_size": 26.2}, "r²SCAN-D4 against ωB97M-V": {"on_each_member's_sign": {"agree": 4, "disagree": 0}, "on_each_pair's_order": {"agree": 3, "disagree": 0, "too_close_to_tell": 3}, "mean_difference": -12.4, "mean_absolute_difference_as_percent_of_the_mean_size": 4.7, "mean_absolute_difference_in_changes_between_members_as_percent_of_their_mean_size": 59.7}, "ωB97M(2) against ωB97M-V": {"on_each_member's_sign": {"agree": 4, "disagree": 0}, "on_each_pair's_order": {"agree": 4, "disagree": 0, "too_close_to_tell": 2}, "mean_difference": 2.33, "mean_absolute_difference_as_percent_of_the_mean_size": 0.9, "mean_absolute_difference_in_changes_between_members_as_percent_of_their_mean_size": 14.9}, "CCSD(T) against ωB97M-V": {"on_each_member's_sign": {"agree": 4, "disagree": 0}, "on_each_pair's_order": {"agree": 5, "disagree": 0, "too_close_to_tell": 1}, "mean_difference": -2.08, "mean_absolute_difference_as_percent_of_the_mean_size": 0.8, "mean_absolute_difference_in_changes_between_members_as_percent_of_their_mean_size": 12.7}}}]}